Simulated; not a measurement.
{"kind": "a ferroelectric domain wall in a random alloy", "material": "Ga₀.₆₈₅Sc₀.₃₁₅N", "phase": "wurtzite (P6₃mc), whose non-polar parent has flat hexagonal layers. That phase is assumed, and needn't be the stable one, nor switch in practice", "condition": "on its own relaxed lattice", "wall": "180° wall on (10-10), the zigzag inversion boundary IDB*", "method": "Plane-wave PAW DFT at 0 K, with no applied field and no zero-point energy, in our DFT code, whose builds are named with the runs below. The main method is r²SCAN+rVV10, on whose forces the structures were relaxed. The periodic cell has 216 sites and two walls, and is 26 Å long. It holds one random arrangement (number 2), with the guests spread evenly over the planes, and its lattice is the single domain's, relaxed in the host's shape. The wall's energy is the mean of four walls, from two cells in which the domains have changed places, so that the alloy's local preference for either domain cancels. One wall was then put at four places, 2.9 Å apart, which climbing elastic bands join, with the wall held flat, so that all the rows of atoms in one plane reverse together. A wall that moves row by row meets lower barriers. The learned potential PET-MAD proposed starts and steps. It relaxed 6 shaken copies of each single domain, 11 of each place of the wall and several starting paths for each band, and DFT tried the lowest. A copy of a single domain in which a row had reversed wasn't counted, though in a rich alloy one can be lower. The values in r²SCAN, PBEsol, LDA and HSE06 are single points on the main method's structures, stretched as each one's lattice of the pure host is, which tend to agree better than separate relaxations would. In a rich alloy the pure host's stretch leaves the other methods under stress. VASP 6.6.1 repeated the main method's points, with its own PAW potentials at 600 eV. Our DFT code's energies are on a shifted 2×2×1 k-mesh, at a cutoff of 540 eV (510 in HSE06). Its search for lower electronic states was on for each of those points, which were closed shells, without spin.", "numerical_checks": "One arrangement in a small cell is only a sample. Along one series of AlScN the wall's energy strayed from a smooth trend by up to about 20%. Barriers hold only for the cell that is named, since in AlN eight lone defects' effects on one changed by 100% of their mean size, on average, in a cell of twice the area.", "series": ["The 180° wall on (10-10), the zigzag inversion boundary IDB*, in GaN alloyed with Sc, in arrangement 2, changing the share of its Ga that is replaced", "The 180° wall on (10-10), the zigzag inversion boundary IDB*, in GaN with about 31% of its Ga replaced, in arrangement 2, changing the guests"], "lab_check": "No measured barrier or binding energy was found, nor any directly measured wall energy, so those are unchecked. The main method met five of six marks on walls' structure and gap, which were set beforehand. At GaN's (10-10) wall one domain's Ga layers lie 7.5 pm along c from the other's N layers, against a measured 8 ± 1 (7% less), and the wall expands by 4.7 pm, against 0 ± 4, which is the miss (1.7% of the planes' spacing; Labat et al., doi:10.1021/acsnano.5b03857). That plane is lower than (11-20), as is seen. The gap there is unchanged within 0.4%, where luminescence suggests a fall of 0.55% (arXiv:1607.04036). That met its mark only barely, so small changes of a gap shouldn't be trusted. In GaN with 31% Sc, the steps between facing columns are 2% larger for the metals, and 15% smaller for N, than those imaged in a film that its authors modelled at that share (arXiv:2312.08645).", "wall_energy_mJ_per_m2": {"r²SCAN+rVV10": 201, "r²SCAN": 188, "PBEsol": 182, "LDA": 197, "HSE06": 181, "r²SCAN+rVV10 in VASP": 202}, "mean_barrier_of_the_three_steps_in_both_directions_mJ_per_m2": {"r²SCAN+rVV10": 350, "r²SCAN": 347, "PBEsol": 323, "LDA": 344, "HSE06": 347, "r²SCAN+rVV10 in VASP": 351}, "agreement": "The methods agree on the sign of the wall's energy, and span 10% of the largest value. The methods agree on the sign of the mean barrier to one step of the wall, and span 8% of the largest value.", "frame": "The wall lies in the xy plane, with the domain A above it and B below, and a step moves it upwards, so that B grows. From the non-polar parent, A's cations are shifted against its anions towards +x, and B's towards −x, and at a 90° wall both towards +z as well. A row is a line of atoms along x.", "steps": [{"band": 1, "cations_in_the_rows_that_reverse": {"Sc": 4, "Ga": 8}, "barrier_upwards_and_downwards_eV": {"r²SCAN+rVV10": [2.112, 2.209], "r²SCAN": [2.112, 2.208], "PBEsol": [1.963, 2.044], "LDA": [2.046, 2.132], "HSE06": [2.127, 2.217], "r²SCAN+rVV10 in VASP": [2.122, 2.216]}}, {"band": 2, "cations_in_the_rows_that_reverse": {"Ga": 8, "Sc": 4}, "barrier_upwards_and_downwards_eV": {"r²SCAN+rVV10": [2.247, 2.255], "r²SCAN": [2.24, 2.244], "PBEsol": [2.075, 2.069], "LDA": [2.176, 2.171], "HSE06": [2.24, 2.244], "r²SCAN+rVV10 in VASP": [2.254, 2.261]}}, {"band": 3, "cations_in_the_rows_that_reverse": {"Sc": 3, "Ga": 9}, "barrier_upwards_and_downwards_eV": {"r²SCAN+rVV10": [2.318, 2.29], "r²SCAN": [2.298, 2.275], "PBEsol": [2.164, 2.119], "LDA": [2.286, 2.229], "HSE06": [2.29, 2.264], "r²SCAN+rVV10 in VASP": [2.332, 2.299]}}], "in_r²SCAN+rVV10": {"lattice_Å": {"a": 3.293, "c": 5.189}, "shift_between_the_domains_as_a_share_of_the_pure_host's": 0.928, "wall's_area_in_the_cell_Å2": 102.5, "pure_host's_wall_energy_mJ_per_m2": 343, "bonds_and_charges": {"about": "An ion's neighbours are the counter-ions within 1.27 times the mean of its three shortest bonds.", "in_a_single_domain": {"Ga": {"ions_by_number_of_neighbours": {"4": 74}, "shortest_mean_longest_bond_Å": [1.915, 1.96, 2.013], "least_and_most_Bader_charge": [1.62, 1.66]}, "N": {"least_and_most_Bader_charge": [-1.79, -1.65]}, "Sc": {"ions_by_number_of_neighbours": {"4": 34}, "shortest_mean_longest_bond_Å": [2.033, 2.077, 2.141], "least_and_most_Bader_charge": [1.88, 1.91]}}, "within_2.9_Å_of_the_walls": {"Ga": {"ions_by_number_of_neighbours": {"4": 33}, "shortest_mean_longest_bond_Å": [1.889, 1.956, 2.063], "least_and_most_Bader_charge": [1.61, 1.66]}, "N": {"least_and_most_Bader_charge": [-1.79, -1.65]}, "Sc": {"ions_by_number_of_neighbours": {"4": 15}, "shortest_mean_longest_bond_Å": [2.008, 2.079, 2.189], "least_and_most_Bader_charge": [1.88, 1.92]}}}}, "gap_on_the_k-mesh,_which_misses_Γ,_in_a_single_domain_and_with_the_walls_eV": {"r²SCAN+rVV10": [3.55, 3.43], "HSE06": [4.35, 4.22]}, "structure_in_r²SCAN+rVV10": {"about": "The atoms within 2.9 Å of the plane where the domains were joined, in Å.", "cell": [[10.379, 0.0, 0.0], [0.0, 9.88, 0.0], [-0.019, 1.661, 25.748]], "atoms": ["Sc -0.273 6.536 -1.938", "N 2.823 6.477 -2.003", "Ga -0.358 0.005 -1.933", "N 2.900 0.172 -1.876", "Ga -0.365 3.318 -1.865", "N 2.910 3.276 -1.840", "Ga 4.791 6.550 -2.001", "N 8.028 6.502 -2.005", "Ga 4.845 0.048 -1.851", "N 8.079 -0.004 -2.040", "Ga 4.861 3.289 -1.923", "N 8.090 3.399 -1.843", "Sc 2.425 8.256 -0.972", "N 0.247 8.298 -0.999", "Ga 2.218 1.721 -0.964", "N 0.170 1.655 -1.009", "Ga 2.315 4.885 -0.995", "N 0.343 4.839 -0.923", "Sc 7.393 8.219 -1.064", "N 5.219 8.194 -0.959", "Sc 7.607 1.661 -0.911", "N 5.494 1.677 -0.981", "Ga 7.389 4.961 -1.025", "N 5.409 4.959 -1.115", "Ga 0.311 8.267 0.945", "N 2.272 8.284 1.047", "Ga 0.251 1.718 0.974", "N 2.206 1.804 0.969", "Ga 0.404 4.919 1.010", "N 2.466 4.913 0.960", "Ga 5.504 8.267 1.001", "N 7.501 8.341 0.989", "Ga 5.560 1.670 1.011", "N 7.535 1.695 1.188", "Sc 5.367 4.953 0.959", "N 7.481 4.920 0.931", "Sc 2.893 9.992 1.901", "N -0.294 9.910 1.788", "Ga 2.928 3.299 1.926", "N -0.293 3.352 1.929", "Sc 2.866 6.629 2.031", "N -0.152 6.580 1.906", "Ga 8.122 9.901 1.946", "N 4.942 9.912 1.791", "Ga 8.117 3.380 1.935", "N 4.866 3.205 1.962", "Sc 8.087 6.606 1.952", "N 4.976 6.709 2.035"]}, "run_times": ["r²SCAN+rVV10 relaxation of the unit cell in our DFT code, with starts or steps proposed by the learned potential PET-MAD, and its Berry phases (4 atoms): 25 s on 8 vCPUs (AMD EPYC).", "r²SCAN+rVV10 relaxations and elastic bands of a clean wall in our DFT code, with starts or steps proposed by the learned potential PET-MAD (36 atoms): 317 s on 8 vCPUs (AMD EPYC).", "r²SCAN+rVV10 single points in our DFT code, with a search for lower electronic states (36 atoms): 57 s on 8 vCPUs (AMD EPYC).", "r²SCAN+rVV10 relaxations of the alloy's two single domains, in our DFT code, with starts or steps proposed by the learned potential PET-MAD (216 atoms): 517 s on 16 vCPUs (AMD EPYC).", "r²SCAN+rVV10 relaxations of the alloy with the wall at one place, in our DFT code, with starts or steps proposed by the learned potential PET-MAD, 5 runs (216 atoms): 346 to 383 s each on 16 vCPUs (AMD EPYC).", "r²SCAN+rVV10 elastic bands of one step of the wall, in our DFT code, with starts or steps proposed by the learned potential PET-MAD, 3 runs (216 atoms): 2,064 to 2,315 s each on 16 vCPUs (AMD EPYC, Intel Xeon).", "r²SCAN+rVV10 single points in our DFT code, with a search for lower electronic states (216 atoms): 2,908 s on 16 vCPUs (AMD EPYC).", "r²SCAN relaxation of the unit cell in our DFT code, with starts or steps proposed by the learned potential PET-MAD, and its Berry phases (4 atoms): 25 s on 8 vCPUs (AMD EPYC).", "r²SCAN single points in our DFT code, with a search for lower electronic states (216 atoms): 3,308 s on 16 vCPUs (AMD EPYC).", "PBEsol relaxation of the unit cell in our DFT code, with starts or steps proposed by the learned potential PET-MAD, and its Berry phases (4 atoms): 22 s on 8 vCPUs (AMD EPYC).", "PBEsol single points in our DFT code, with a search for lower electronic states (216 atoms): 832 s on 16 vCPUs (AMD EPYC).", "LDA relaxation of the unit cell in our DFT code, with starts or steps proposed by the learned potential PET-MAD, and its Berry phases (4 atoms): 28 s on 8 vCPUs (AMD EPYC).", "LDA single points in our DFT code, with a search for lower electronic states (216 atoms): 675 s on 16 vCPUs (AMD EPYC).", "HSE06 relaxation of the unit cell in our DFT code, with starts or steps proposed by the learned potential PET-MAD (4 atoms): 28 s on 8 vCPUs (AMD EPYC).", "HSE06 single points in our DFT code, with a search for lower electronic states (216 atoms): 255 s on one H200."]}